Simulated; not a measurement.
{"formula": "Ti2FeNi", "space_group": "P4/mmm", "property": "plasma frequency and Fermi velocity", "method": {"name": "r²SCAN", "program": "The DFT code and BoltzTraP2 26.3.1", "known_error": "In our tests on 28 metals, its plasma frequencies missed the measured ones by 13% in the median and were mostly too high, most of all in the magnets Fe and FeSn, at 1.7 and 2.6 times the measured."}, "notes": ["BoltzTraP2 interpolated the bands from 336 irreducible k-points. The sums over the Fermi surface are at 300 K, without spin–orbit coupling. The plasma frequency is Drude's, unscreened. All electrons are taken to have one mean free path λ, which isn't calculated. Correlations that make electrons heavier are left out.", "These are the figures of the magnetic order that is given, and can change much with that order.", "The remaining notes are on the crystal's structure and ground state.", "r²SCAN puts the magnetic metals Cr, Fe and Co too low in energy beside many of their compounds, so one that has been made can seem unstable, most of all where that element is among its competing phases.", "r²SCAN can give a metal moments that are too large, or that the real one lacks, and can choose the wrong order."], "structure": {"cell": {"a": 4.191, "c": 3.036}, "sites": [["Ti", "2e", 0, 0.5, 0.5], ["Fe", "1a", 0, 0, 0], ["Ni", "1c", 0.5, 0.5, 0]], "relaxed_in": "r²SCAN", "starting_structure": "a calculated one from the Alexandria database"}, "values": {"plasma_frequency_eV": 5.2, "rms_fermi_velocity_1e5_m_per_s": 4.02, "resistivity_times_mean_free_path_1e-16_ohm_m2": 7.84, "lowest_plasma_frequency_eV": 5.13, "highest_plasma_frequency_eV": 5.23, "resistivity_times_mean_free_path_along_best_axis_1e-16_ohm_m2": 7.6, "resistivity_times_mean_free_path_along_worst_axis_1e-16_ohm_m2": 8.38, "spin_polarisation_of_current_percent": 44}, "ground_state": {"method": "r²SCAN", "program": "dft", "energy_above_hull_meV_per_atom": 36, "magnetic_order": "ferrimagnetic"}, "notes_on_the_results": {"notes": ["The plasma frequency is 5.23 eV in the ab plane and 5.13 along c, with a root mean square of 5.20.", "The resistivity times λ is 7.60 × 10⁻¹⁶ Ω m² in the ab plane and 8.38 along c, with a harmonic mean of 7.84.", "The mean plasma frequency is 4.41 eV for the majority spin and 2.74 eV for the minority spin, which add in squares. In these sums the two spins have 0.40 and 0.46 states per eV and atom, with root-mean-square velocities of 5.01 and 2.89 × 10⁵ m/s. With one relaxation time, the current's spin polarisation is 44%, in favour of the majority spin."]}, "run_times": {"this_property": ["r²SCAN single point with band energies (4 atoms, 3,630 k-points, bands at 140 k-points, spin-polarised): 35 s on 4 vCPUs (Intel Xeon).", "r²SCAN single point with band energies, 2 runs (4 atoms, 3,630 k-points, spin-polarised): 9 s (bands at 336 k-points) and 15 s (bands at 320 k-points) on 16 vCPUs (Intel Xeon).", "BoltzTraP2, band interpolation and Boltzmann transport, 2 runs (4 atoms): 7 s (10 bands, 140 irreducible k-points) and 7 s (11 bands, 336 irreducible k-points) on 4 vCPUs (AMD EPYC).", "Together these used 9.7 vCPU-minutes."]}}